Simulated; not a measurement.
{"formula": "FePd6Cu", "space_group": "P4/mmm", "property": "Bader charges", "method": {"name": "r²SCAN, with Bader's analysis of the density", "program": "our DFT code", "known_error": "In our tests on over 100 crystals, our DFT code's and VASP's mean charges of an element differed by 0.01 e in the median, and by about 0.3 e at most, in perchlorates, where our DFT code's match a calculation with all the electrons."}, "notes": ["Sites are numbered by element in the order of the structure's list, and are given only where an element's atoms differ by 0.05 e or more.", "A Bader charge is not an oxidation state: in a salt it's usually smaller, and in an alloy it also counts how the atoms share the space.", "Our own script averages the atoms' charges, and gives any maximum of the density on a bond between two like atoms of a non-metal or metalloid to those atoms.", "Electrons between the atoms, as in an electride, count as an atom's unless the density has a maximum there.", "The remaining notes are on the crystal's structure and ground state.", "r²SCAN puts the magnetic metals Cr, Fe and Co too low in energy beside many of their compounds, so one that has been made can seem unstable, most of all where that element is among its competing phases.", "r²SCAN can give a metal moments that are too large, or that the real one lacks, and can choose the wrong order."], "structure": {"cell": {"a": 3.857, "c": 7.673}, "sites": [["Fe", "1a", 0, 0, 0], ["Pd", "1c", 0.5, 0.5, 0], ["Pd", "1d", 0.5, 0.5, 0.5], ["Pd", "4i", 0, 0.5, 0.2479], ["Cu", "1b", 0, 0, 0.5]], "relaxed_in": "r²SCAN", "starting_structure": "a calculated one from the Alexandria database"}, "values": {"mean_charges_e": {"Fe": 0.87, "Pd": -0.19, "Cu": 0.28}, "charges_of_unlike_sites_e": {"Pd1": -0.24, "Pd2": -0.13, "Pd3": -0.19}, "mean_basin_volumes_Å3": {"Fe": 10.5, "Pd": 15.4, "Cu": 11.4}}, "ground_state": {"method": "r²SCAN", "program": "our DFT code", "energy_above_hull_meV_per_atom": 25, "magnetic_order": "ferromagnetic"}, "run_times": {"this_property": ["Our DFT code, r²SCAN single point with Bader charges (8 atoms, 784 k-points, spin-polarised): 89 s on 4 vCPUs (AMD EPYC)."]}}